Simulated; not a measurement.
{"reaction": "[VOF₂(HF)(H₂O)₂]⁺ + H⁺ + e⁻ ⇌ [VF₃(H₂O)₃]⁺", "what": "Reduction of V(V) with 3 × fluoride, at a net charge of +1, to V(IV), with a proton for each electron", "ligand": {"name": "fluoride", "as_a_neutral_molecule": "HF", "SMILES_without_its_movable_protons,_and_with_its_donors_numbered": "[F-:1]"}, "about": "An equilibrium in water at 25 °C and infinite dilution, of the sort that decides what wet etches, cleans and polishes dissolve and keep in solution. A complex here has one central atom, and is given in its lowest form found, with whatever number of bound waters that has. Ions and ligands are crossed to fill series, so many of these species would really precipitate, polymerise or react further, or form too slowly to be seen, and none of that is considered.", "series": ["Reduction of M(V) with 3 × fluoride, at a net charge of +1, to M(IV), with a proton for each electron", "Reduction of V(V) with 3 × L, at a net charge of +1, to V(IV), with a proton for each electron", "Reduction of V(V) with n × fluoride, at a net charge of +1, to V(IV), with a proton for each electron", "Reduction of V(V) with 3 × fluoride, at a net charge of q, to V(IV), with a proton for each electron"], "method": {"solvent": "There are two models of the water, both inside a continuum. The fuller one gives each solute 12 explicit outer waters, beyond any that are bound to its centre. The other has no outer waters. The continuum has no hydrogen bonds, and hydrates small or highly charged ions too weakly, so without outer waters a reaction that neutralises charge is often too favourable by many powers of ten.", "structures": "The learned potential OrbMol-v2, with a cheap continuum and corrections from DFT, searched the number of bound waters, the donors, the protons' places, the shape and the conformation. The lowest forms were then relaxed in B3LYP-D4 by PySCF, in C-PCM water with SMD's radii, with def2-SVP on H to F, def2-TZVP on heavier atoms (less the main groups' f functions), and diffuse functions on N, chalcogens and halogens. They were ranked by their free energy in ωB97M-V, the main method, less 8 kJ/mol for each bound water, which is our estimate of its gain from outer waters. The lowest was given outer waters, as were any close second and any likely form with one or two more bound waters, which may last only among outer ones. The lowest of those was then taken, by that method and the potential's vibrations, or by DFT's own where those were in doubt. It's used in every method. The model with no outer waters uses the form from which that cluster was begun, which needn't be its own lowest. Except under its clusters, a species is described below as it is with no outer waters.", "outer_waters": "The learned potential searched about 250 arrangements of the outer waters on that form, and B3LYP-D4 relaxed the whole of the likeliest cluster in which the solute keeps its protons and ligands. Its vibrations are from one-sided differences of DFT's forces, less the potential's estimate of their anharmonic error. A solute X has the chemical potential of X(H₂O)₁₂, less that of (H₂O)₁₂ at a twelfth of the liquid's concentration. One minimum so stands for the liquid's many arrangements. Bound waters may come off as it relaxes, which leaves more than 12 outer ones, and those further ones are subtracted at water's own chemical potential. The solute's conformation isn't searched again among the waters, so it may keep an inner hydrogen bond that they would really open. A free ligand, or an ion with only water's ligands, usually has the mean of two or three independent searches. Any CCSD(T) value with outer waters is ωB97M-V's, plus what CCSD(T) changes in the reaction without them, in which each proton is for this counted as H₃O⁺ less H₂O. There is none if a species has another form among the waters.", "free_energies": "All methods share the terms for nuclear motion: a rigid rotor with B3LYP-D4's unscaled harmonic vibrations, from differences of its forces, with Grimme's free-rotor entropy for modes under about 100 cm⁻¹. Small imaginary wavenumbers, which waters' nearly free turns often give, count as real. The terms include the spin's multiplicity and the symmetry number, which for a complex and its clusters is that of its donors on the nearest ideal polyhedron, halved if it's chiral and its ligand isn't. A linear complex has the whole molecule's, if that is larger. Other forms, conformers and orbital degeneracy aren't counted. Solutes are at 1 mol/L, and water is the pure liquid.", "stand_ins": "So it searched again, with a closed-shell element standing in for the centre, for the outer waters of [VOF₂(HF)(H₂O)₂]⁺. DFT relaxed both results with the real element, and the second was taken if it was clearly lower or a new form.", "energies": "Final energies are single points by PySCF, in the def2-TZVPD basis with density fitting, in SMD's continuum of water at 25 °C, with SMD18's radii for Br and I and at least 2 Å for each metal. Elements past Kr have def2's scalar-relativistic core potentials, and there is no other relativity, no spin–orbit coupling and no counterpoise correction. The second continuum is C-PCM, with 1.2 times the van der Waals radii (1.32 Å for H, and at least 2.4 Å for metals) and no surface tensions. The values in a vacuum are on the same structures. There most ions with two or more negative charges don't bind their last electrons, which only the basis holds in. Open shells are unrestricted. Several fillings of the centre's open shell were tried where its levels lie close.", "water": "With outer waters, a water molecule's chemical potential is the step from (H₂O)₁₂ to (H₂O)₁₃, by the means of about 16 searches of each. Without them, it's that of one molecule in the continuum, at 55.34 mol/L.", "electrons": "The electron is at the standard hydrogen electrode, with H₂ gas at 1 bar calculated in the same method.", "properties": "Charges, spins and Wiberg's bond orders are of ωB97M-V's orbitals in SMD, in intrinsic atomic orbitals that are built on the free atoms' Hartree–Fock orbitals. The frontier levels are that calculation's too, where the lowest empty one is often a diffuse state, and the dipole is about the centre of mass.", "tests": "Of 464 species that were searched again with twice the starts, 13 came out over 14 kJ/mol lower with outer waters, which is 2.5 powers of ten in a constant, and 13 as much higher. The largest fall was 25 kJ/mol. Of 925 searches of outer waters on ions that had several, 1 ended over 25 kJ/mol above their middle one, or the lower of two. Such a stray is left out, but wouldn't be noticed in a complex with a ligand, which nearly always has only one. In 189 reactions with no outer waters, ωB97M-V/def2-QZVPPD was 2.9 kJ/mol from the main method on average (4.2% of their free energies' mean size). In 189 reactions with no outer waters, ωB97M-V by Psi4 was 0.9 kJ/mol from the main method on average (1.3% of their free energies' mean size).", "runs": "The runs below include those on rival forms, whose warnings needn't apply to the forms that are used."}, "no_value_with_outer_waters": "No cluster of [VOF₂(HF)(H₂O)₂]⁺ lasted in DFT: in 4 attempts, a hydroxide or hydronium ion split off; in 1 attempt, a ligand came off the centre.", "results": [{"model": "with no outer waters", "equation": "[VOF₂(HF)(H₂O)₂]⁺ + H⁺ + e⁻ ⇌ [VF₃(H₂O)₃]⁺", "known_error": "Against 76 potentials that were measured, or follow from measured constants, ωB97M-V's values with no outer waters were 0.47 V off on average (83% of their mean size), with a mean error of +0.43. The other methods' average misses were: PBE0-D3(BJ) 0.36, r²SCAN-D4 0.27, LC-ωPBE-D3(BJ) 0.44, CCSD(T) 0.29 (on 12). Between like-charged cases that differ only in the ion or the ligand, the 104 changes were off by 29% of their measured mean size, and 99% of the 83 of 0.2 V or more had the right sign. Within one oxidation state, the 46 changes were off by 18% of their measured mean size, and 100% of the 35 of 0.2 V or more had the right sign. The check of ωB97M-V, whose marks were 0.3 V, 50% and 85%, was missed. For the 6 with this case's charges, the mean error was +0.26, with a standard deviation of 0.21. Too few have this ion or this ligand to give an error for those.", "standard potential against the hydrogen electrode, in V": {"ωB97M-V": 1.62, "PBE0-D3(BJ)": 1.53, "r²SCAN-D4": 1.04, "LC-ωPBE-D3(BJ)": 1.59}, "agreement": "The 4 methods agree in sign, and span 0.58, or 36% of ωB97M-V's value. They share the structures and the model of the water, whose errors aren't in that spread.", "in_another_continuum": {"ωB97M-V in C-PCM": 1.64}}], "change_per_unit_of_pH_V": -0.059, "free_energy's_parts_kJ_per_mol, with H₂ as the reductant": {"ωB97M-V energy in a vacuum": -227.2, "ωB97M-V SMD solvation": 36.2, "B3LYP-D4 nuclear motion, with spin and symmetry": 34.3, "total with no outer waters": -156.6}, "species": [{"species": "[VOF₂(HF)(H₂O)₂]⁺", "spin": "singlet", "coordination_number": 6, "shape": "distorted octahedral", "opposite_each_other": ["F and H₂O", "F and H₂O", "HF and O"], "bonds_to_the_centre": [{"donor": "F", "B3LYP-D4_lengths_Å": [1.747, 1.753], "ωB97M-V_bond_orders": [0.82, 0.81]}, {"donor": "HF", "B3LYP-D4_lengths_Å": [2.504], "ωB97M-V_bond_orders": [0.07]}, {"donor": "O", "B3LYP-D4_lengths_Å": [1.546], "ωB97M-V_bond_orders": [2.23]}, {"donor": "H₂O", "B3LYP-D4_lengths_Å": [2.007, 2.046], "ωB97M-V_bond_orders": [0.41, 0.35]}], "ωB97M-V_charges_e": {"V": 1.61, "F, on average": -0.44, "HF": 0.05, "H₂O, on average": 0.25, "O": -0.28}, "most_positive_proton": {"on": "F", "ωB97M-V_charge_e": 0.521, "B3LYP-D4_bond_length_Å": 0.941}, "ωB97M-V_levels_eV": {"highest filled": -13.14, "lowest empty": -2.193}, "ωB97M-V_dipole_D": 14.0, "ωB97M-V_SMD_solvation_energy_kJ_per_mol": -386.9, "B3LYP-D4_zero_point_energy_kJ_per_mol": 182.7, "symmetry_number": 1, "searched": {"relaxations by the learned potential": 352, "constitutions ranked by DFT": 20, "forms that DFT began to relax": 7}, "B3LYP-D4_harmonic_wavenumbers_cm⁻¹": "94 114 128 134 141 158 185 228 237 242 276 314 319 350 382 406 442 510 665 687 742 748 1124 1571 1577 3686 3703 3762 3781 3841", "B3LYP-D4_atoms_Å": "V 0.000 0.000 0.000; F 1.371 1.059 0.223; F -0.204 0.266 -1.721; F 1.969 -1.346 -0.762; O 0.535 -1.001 1.656; O -1.188 0.748 0.648; O -0.875 -1.794 -0.446; H -0.142 -1.228 2.320; H -0.714 -2.585 0.100; H -0.895 -2.075 -1.379; H 1.173 -1.738 1.612; H 1.801 -2.152 -1.217"}, {"species": "[VF₃(H₂O)₃]⁺", "spin": "doublet", "spins_tried": ["doublet"], "ωB97M-V_⟨S²⟩": 0.754, "coordination_number": 6, "shape": "octahedral", "opposite_each_other": ["F and F", "F and H₂O", "H₂O and H₂O"], "bonds_to_the_centre": [{"donor": "F", "B3LYP-D4_lengths_Å": [1.758, 1.758, 1.78], "ωB97M-V_bond_orders": [0.84, 0.84, 0.78]}, {"donor": "H₂O", "B3LYP-D4_lengths_Å": [2.012, 2.018, 2.11], "ωB97M-V_bond_orders": [0.41, 0.4, 0.3]}], "ωB97M-V_charges_e": {"V": 1.71, "F, on average": -0.47, "H₂O, on average": 0.23}, "ωB97M-V_spin_on_the_centre": 0.99, "most_positive_proton": {"on": "O", "ωB97M-V_charge_e": 0.459, "B3LYP-D4_bond_length_Å": 0.975}, "ωB97M-V_levels_eV": {"highest filled": -11.794, "lowest empty": -2.1}, "ωB97M-V_dipole_D": 8.09, "ωB97M-V_SMD_solvation_energy_kJ_per_mol": -350.7, "B3LYP-D4_zero_point_energy_kJ_per_mol": 214.9, "symmetry_number": 2, "searched": {"relaxations by the learned potential": 176, "constitutions ranked by DFT": 8, "forms that DFT began to relax": 9}, "B3LYP-D4_harmonic_wavenumbers_cm⁻¹": "91 116 133 144 152 180 206 214 234 246 246 255 345 368 382 402 465 480 618 639 645 700 711 751 1572 1573 1585 3695 3700 3726 3773 3774 3803", "B3LYP-D4_atoms_Å": "V 0.000 0.000 0.000; F 0.237 0.915 -1.509; F -0.467 1.347 1.028; F 0.416 -1.605 -0.583; O -1.930 -0.292 -0.487; O 1.931 0.322 0.487; O -0.256 -1.057 1.808; H -2.449 -0.936 0.028; H 2.601 0.351 -0.221; H -0.848 -0.678 2.480; H -0.453 -2.009 1.762; H -2.176 -0.396 -1.425; H 2.308 -0.189 1.227", "its_clusters_with_outer_waters": [{"hydrogen_bonds_given_to_the_outer_waters": 6, "hydrogen_bonds_taken_from_them": 2, "ωB97M-V_charge_on_them_e": 0.59, "B3LYP-D4_bonds_to_the_centre_Å": {"F": [1.758, 1.832, 1.84], "H₂O": [1.959, 1.961, 2.029]}, "ωB97M-V_chemical_potential_less_that_with_no_outer_waters_kJ_per_mol": -40.2}], "the_first_cluster's_B3LYP-D4_atoms_Å": "V 0.000 0.000 0.000; F 0.543 -0.203 -1.660; F -0.497 1.756 -0.149; F 0.405 -1.730 0.478; O -1.828 -0.576 -0.403; O 1.776 0.582 0.596; O -0.604 0.228 1.923; H -2.209 -1.309 0.176; H 1.887 1.562 0.860; H -0.536 1.156 2.311; H -0.253 -0.403 2.617; H -2.573 0.087 -0.619; H 2.199 0.046 1.350; O 4.366 -2.766 2.121; H 3.803 -3.567 2.278; H 5.113 -2.856 2.732; O 0.402 -1.420 3.748; H 0.086 -1.367 4.663; H 0.233 -2.341 3.435; O 3.431 1.826 3.641; H 4.333 1.930 3.979; H 3.354 0.890 3.326; O 2.058 2.984 1.517; H 2.665 2.736 2.252; H 1.183 3.059 1.958; O -3.725 1.106 -0.926; H -4.592 0.761 -0.661; H -3.536 1.859 -0.310; O 2.808 -0.626 2.646; H 3.399 -1.408 2.476; H 2.032 -0.962 3.150; O 1.183 2.202 5.174; H 2.045 2.045 4.716; H 0.982 1.368 5.627; O 0.202 -3.717 2.305; H 0.195 -3.127 1.522; H -0.566 -4.300 2.207; O -2.764 -2.482 1.144; H -2.181 -2.551 1.918; H -3.636 -2.264 1.508; O -0.293 2.616 2.968; H -1.067 3.179 3.122; H 0.155 2.490 3.849; O -2.760 3.078 0.699; H -1.868 2.711 0.534; H -2.926 2.911 1.639; O 2.694 -4.902 2.466; H 2.768 -5.303 3.346; H 1.782 -4.527 2.432"}], "run_times": ["a search by a learned potential (OrbMol-v2, with a cheap continuum), with single points by B3LYP-D4 in C-PCM water in PySCF, 2 runs (3 to 15 atoms): 18 to 185 s each on 8 vCPUs (AMD EPYC).", "relaxation of the likeliest forms by B3LYP-D4 in C-PCM water, in PySCF, 2 runs (15 to 16 atoms): 229 to 780 s each on 8 vCPUs (AMD EPYC).", "a search by a learned potential (OrbMol-v2, with a cheap continuum), with single points and forces by B3LYP-D4 in C-PCM water in PySCF, 2 runs (15 to 16 atoms): 236 to 274 s each on 8 vCPUs (AMD EPYC).", "relaxation of the likeliest forms by B3LYP-D4 in C-PCM water, in PySCF (3 atoms): 17 s on 4 vCPUs (AMD EPYC).", "vibrations by B3LYP-D4 in C-PCM water, in PySCF, 3 runs (2 to 12 atoms): 5 to 320 s each on 4 vCPUs (AMD EPYC, Intel Xeon).", "def2-TZVPD single points in PySCF, in four functionals in SMD water, and in ωB97M-V also in C-PCM and a vacuum, 9 runs (2 to 13 atoms): 5 to 358 s each on 4 vCPUs (AMD EPYC, Intel Xeon).", "a search for forms with more bound waters by a learned potential (OrbMol-v2, with a cheap continuum), with single points by B3LYP-D4 in C-PCM water in PySCF (15 atoms): 35 s on 8 vCPUs (Intel Xeon).", "a search of outer waters by a learned potential (OrbMol-v2, with a cheap continuum), 3 runs (48 to 51 atoms): 665 to 987 s each on 32 vCPUs (AMD EPYC, Intel Xeon).", "relaxation with outer waters by B3LYP-D4 in C-PCM water, in PySCF, 5 runs (48 to 51 atoms): 447 to 1,541 s each on 16 vCPUs (AMD EPYC).", "a search of outer waters by a learned potential (OrbMol-v2, with a cheap continuum), with a closed-shell stand-in for the centre, 2 runs (48 to 51 atoms): 1,330 to 1,452 s each on 32 vCPUs (AMD EPYC).", "vibrations by B3LYP-D4 in C-PCM water, in PySCF (13 atoms): 169 s on 16 vCPUs (AMD EPYC).", "vibrations with outer waters by B3LYP-D4 in C-PCM water, in PySCF, 3 runs (49 atoms): 1,208 to 1,707 s each on 32 vCPUs (AMD EPYC, Intel Xeon).", "def2-TZVPD single points in PySCF, in three functionals in SMD water (49 atoms): 1,229 s on 16 vCPUs (AMD EPYC).", "relaxation by B3LYP-D4 in C-PCM water, in PySCF (2 atoms): 17 s on 4 vCPUs (AMD EPYC)."]}